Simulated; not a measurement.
{"formula": "Ti2Sn", "space_group": "P6_3/mmc", "property": "electron–phonon coupling and superconductivity", "method": {"name": "An attempt at harmonic phonons and their coupling to the electrons by linear response in PBEsol, with spin–orbit coupling, and then at the isotropic Eliashberg equations, with an assumed μ* of 0.13, the conventional value (arXiv:cond-mat/9604124), which we take at the phonons' root mean square energy", "program": "dft"}, "notes": ["The second relaxation has no spin–orbit coupling.", "It's in PBEsol since we don't run r²SCAN's linear response with spin–orbit coupling.", "The remaining notes are on the crystal's structure and ground state.", "A real form can lie above another if it is made at high pressure or temperature. DFT can also misrank two forms, as r²SCAN puts rutile above anatase, and hcp Co above bcc."], "caution": "Some of these results are doubtful; see the notes after them.", "values": {"electron_phonon_coupling_lambda": null, "superconducting_temperature_K": null}, "structure": {"cell": {"a": 4.734, "c": 5.626}, "sites": [["Ti", "2a", 0, 0, 0], ["Ti", "2c", "1/3", "2/3", 0.25], ["Sn", "2d", "1/3", "2/3", 0.75]], "relaxed_in": "r²SCAN", "starting_structure": "a measured one from the Crystallography Open Database"}, "ground_state": {"method": "r²SCAN", "program": "dft", "energy_above_hull_meV_per_atom": 13, "magnetic_order": "none"}, "notes_on_the_results": {"notes": ["No value is given. It is a semimetal or a poor metal, with a plasma energy of 1.4 eV in PBEsol, whose few carriers depend too much on the functional and the mesh.", "The run's numbers follow all the same. They may be far off.", "The DFT code relaxed the crystal again in PBEsol, where its volume is 2.8% smaller. Linear response gave its harmonic phonons and their coupling to the electrons, with spin–orbit coupling, on a mesh that stands for a supercell 11 Å wide. The electrons' smearing of 0.4 eV, with which the phonons were calculated, can hide a weak charge-density wave. For the sums over the Fermi surface, the phonons and their coupling were interpolated onto a much denser mesh.", "Coupling: λ = 0.11, with 0.23 states per eV per atom at PBEsol's Fermi level. The density of states is averaged over much less than 0.1 eV, and a mean over that range differs from it. The phonons that couple have a logarithmic mean of 17.9 meV and a root mean square of 21.5 meV, so λ⟨ω²⟩ = 50 meV². That product goes inversely as the mass of the atoms that move, so it weighs light atoms most, and compares the strength of scattering only between crystals of like masses. The highest phonon is 35.7 meV.", "Phonons under 21.7 meV give half of λ. By wavevector, the 15% of the zone that couples most strongly gives half. The three lowest of the 18 branches give 23%. By the atoms that move, Ti gives 0.07 and Sn gives 0.04.", "Transition: the isotropic Eliashberg equations give none down to 0.1 K with an assumed repulsion of μ* = 0.13, or even 0.10.", "The coupling makes the electrons 1 + λ = 1.11 times as heavy, and with that their heat capacity over the temperature is γ = 1.80 mJ/(mol K²) per formula unit. The bands alone give a plasma energy of E = 1.4 eV and a Fermi speed of v = 0.25 × 10⁶ m/s, in the mean over directions. With no isotropic transition, no gap, penetration depth or coherence length is given.", "With an eighth of the points on the mesh for the Fermi surface, λ comes out 1% lower. The full mesh's density of states is within 3% of the converged one. The phonons' own mesh wasn't refined. At q = (0.5, 0, 0) and q = (0.5, 0, 0.5) in the reciprocal axes of the cell that is given, where a distortion would double the primitive cell, the phonons are merely interpolated, so an instability there could be missed.", "The remaining notes are on the crystal's structure and ground state.", "The crystal lies 13 meV per atom above another structure of this formula, one from the Materials Project in space group P6_3/mmc, which starts out like this one and relaxes to a lower minimum."], "on_the_method": {"known_error": "In our tests on 11 heavy superconductors it gave 0.4 to 3.4 times the measured transition temperatures, and typically 0.8 times. Those runs had passed the checks that this one failed."}}, "run_times": {"this_property": ["PBEsol single point, 2 runs (6 atoms): 5 s (100 k-points) and 9 s (1,089 k-points) on 4 vCPUs (Intel Xeon).", "PBEsol relaxation (6 atoms, 448 k-points, 5 steps): 8 s on 4 vCPUs (AMD EPYC).", "PBEsol+SOC DFPT electron–phonon coupling with its ground state, Boltzmann resistivity and Eliashberg equations (6 atoms, 486 k-points, 18-point q-mesh, 9,216-point fine k- and q-mesh): 12 min on 60 vCPUs (AMD EPYC).", "Together these used 12 vCPU-hours."]}}